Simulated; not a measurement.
{"formula": "Fe3Al4", "space_group": "I4/mmm", "property": "Bader charges", "method": {"name": "r²SCAN, with Bader's analysis of the density", "program": "our DFT code", "known_error": "In our tests on over 100 crystals, our DFT code's and VASP's mean charges of an element differed by 0.01 e in the median, and by about 0.3 e at most, in perchlorates, where our DFT code's match a calculation with all the electrons."}, "notes": ["Sites are numbered by element in the order of the structure's list, and are given only where an element's atoms differ by 0.05 e or more.", "A Bader charge is not an oxidation state: in a salt it's usually smaller, and in an alloy it also counts how the atoms share the space.", "Our own script averages the atoms' charges, and gives any maximum of the density on a bond between two like atoms of a non-metal or metalloid to those atoms.", "Electrons between the atoms, as in an electride, count as an atom's unless the density has a maximum there.", "The remaining notes are on the crystal's structure and ground state.", "r²SCAN puts the magnetic metals Cr, Fe and Co too low in energy beside many of their compounds, so one that has been made can seem unstable, most of all where that element is among its competing phases.", "r²SCAN can give a metal moments that are too large, or that the real one lacks, and can choose the wrong order."], "caution": "The crystal's structure or ground state is in some doubt; see the notes after the results.", "structure": {"cell": {"a": 3.006, "c": 19.705}, "sites": [["Fe", "2a", 0, 0, 0], ["Fe", "4e", 0, 0, 0.2826], ["Al", "4e", 0, 0, 0.1501], ["Al", "4e", 0, 0, 0.4345]], "relaxed_in": "r²SCAN", "starting_structure": "a calculated one from the Alexandria database"}, "values": {"mean_charges_e": {"Fe": -1.52, "Al": 1.14}, "charges_of_unlike_sites_e": {"Fe1": -2.58, "Fe2": -0.99, "Al1": 1.0, "Al2": 1.28}, "mean_basin_volumes_Å3": {"Fe": 17.5, "Al": 9.1}}, "ground_state": {"method": "r²SCAN", "program": "our DFT code", "energy_above_hull_meV_per_atom": 55, "magnetic_order": "ferromagnetic", "kind_of_order_is_decided_in_this_method": false}, "notes_on_the_results": {"notes": ["The remaining notes are on the crystal's structure and ground state.", "The crystal lies 55 meV per atom above another structure of this formula, one built by analogy with a form of Fe₃Ga₄, in space group C2/m.", "The magnetic order is undecided, since the lowest states are too close to rank with confidence."]}, "run_times": {"this_property": ["Our DFT code, r²SCAN single point with Bader charges (7 atoms, 1,024 k-points, spin-polarised): 67 s on 4 vCPUs (AMD EPYC)."]}}